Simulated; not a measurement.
{"formula": "Pd3V2S8", "space_group": "Pbam", "property": "relaxed structure and formation energy", "method": {"name": "r²SCAN", "program": "dft", "known_error": "On compounds other than oxides and halides in our tests, it missed measured formation enthalpies by 0.06 eV per atom and volumes by 1.6% on average. Its competing phases and elements may have used any of our builds. Put on one zero, their energies agreed within 0.13 meV per atom in nine of ten, but about one magnetic run in fifty ended in another state."}, "notes": ["The hull is built from a list of measured and predicted phases of these elements, in the same method. Most of those were relaxed by a learned potential and then loosely by DFT, which in a few left the potential's cell as it was.", "In our tests the cohesive energies of 22 transition metals missed by 0.4 eV per atom on average, and a compound carries its elements' errors in proportion.", "A label such as Pd1 counts that element's sites, in the structure's order.", "The formation energy is relative to fcc Pd (ferromagnetic in r²SCAN, unlike the real metal; the moments lower that metal by about 10 meV per Pd atom), bcc V and orthorhombic S₈."], "caution": "Some of these results are doubtful; see the notes after them.", "values": {"formation_energy_eV_per_atom": -0.67, "energy_above_hull_meV_per_atom": 39, "cohesive_energy_eV_per_atom": 4.15, "band_gap_eV": 0.48, "gap_is_direct": false, "least_direct_gap_eV": 0.71, "density_g_per_cm3": 4.48, "volume_Å3_per_atom": 19.32, "magnetic_order": "none", "dimensions_of_bonding": 3, "is_polar": false, "nearest_neighbours_Å": {"Pd–S": 2.31, "V–S": 2.32}, "neighbours": {"Pd1": "4 S (2 at 2.31 and 2 at 2.33 Å) [PdS₄ square, angles 76 to 104°]", "Pd2": "5 S (2 at 2.33, 2 at 2.34 and 1 at 2.47 Å) and 2 V at 2.80 Å", "V": "6 S (2 at 2.32, 2 at 2.40 and 2 at 2.41 Å) and 2 Pd at 2.80 Å [VS₆ trigonal prism]", "S1": "2 Pd at 2.31 and 2.47 Å and 2 V at 2.41 Å", "S2": "1 Pd at 2.33 Å and 2 V at 2.40 Å", "S3 and S4": "1 V at 2.32 Å and 2 Pd at 2.33 to 2.34 Å"}, "shortest_distances_of_other_pairs_Å": {"Pd–Pd": 3.38, "V–V": 3.38}, "lowest_mixture_of_other_formulas": [{"formula": "PdS2", "space_group": "Pbca", "share_of_atoms": 0.415, "formation_energy_eV_per_atom": -0.344, "structure_is_from": "the Materials Project"}, {"formula": "V5S8", "space_group": "C2/m", "share_of_atoms": 0.4, "formation_energy_eV_per_atom": -1.2, "structure_is_from": "the Materials Project"}, {"formula": "PdS", "space_group": "P4_2/m", "share_of_atoms": 0.185, "formation_energy_eV_per_atom": -0.467, "structure_is_from": "the Materials Project"}], "energy_above_that_mixture_meV_per_atom": 39}, "structure": {"cell": {"a": 10.305, "b": 14.415, "c": 3.381}, "sites": [["Pd", "2a", 0, 0, 0], ["Pd", "4g", 0.1312, 0.2751, 0], ["V", "4h", 0.2041, 0.8755, 0.5], ["S", "4g", 0.0434, 0.8428, 0], ["S", "4g", 0.2254, 0.9929, 0], ["S", "4h", 0.0707, 0.378, 0.5], ["S", "4h", 0.2359, 0.7161, 0.5]], "relaxed_in": "r²SCAN", "before_relaxation": {"source": "a guess, made by putting other elements into a known structure and scaling its cell", "space_group": "Pbam", "cell": {"a": 10.403, "b": 14.4, "c": 3.406}, "sites": [["Pd", "2a", 0, 0, 0], ["Pd", "4g", 0.1386, 0.2763, 0], ["V", "4h", 0.2008, 0.8772, 0.5], ["S", "4g", 0.0337, 0.8429, 0], ["S", "4g", 0.2214, 0.9994, 0], ["S", "4h", 0.0674, 0.3731, 0.5], ["S", "4h", 0.2388, 0.712, 0.5]]}}, "notes_on_the_results": {"notes": ["DFT reaches this structure both by itself and after a learned potential has taken the relaxation's first steps. No distortion of lower symmetry was looked for, except any that an order of spins or orbitals brings, so the crystal may be unstable against one.", "With a gap as narrow as this crystal's, r²SCAN can put the wrong valley lowest, as it does in Ge.", "Through its 4 S, Pd1 shares edges with 4 V, and corners with 2 Pd (Pd–S–Pd 122°). Through its 5 S, Pd2 shares edges with 2 Pd and 2 V, and corners with 1 Pd (Pd–S–Pd 122°) and 2 V. Through its 6 S, V shares edges with 4 Pd and 2 V, and corners with 2 Pd.", "Another structure of this formula, one from OQMD in space group P-3m1, lies 19 meV per atom below the crystal. That structure has a formation energy of −0.689 eV per atom and 23.5 Å³ per atom, and is listed with 13 atoms in its primitive cell. On its own mesh of k-points, that structure's gap is 1.2 eV in r²SCAN.", "No lower state came from starting with parallel or opposed spins.", "The band gap is indirect, from a point near k = (0, 0.39, 0) to the zone-boundary point k = (0, 0, 0.5). The least direct gap lies at a point near k = (0.06, 0.06, 0.01). Here k is in the reciprocal axes of the conventional cell.", "In r²SCAN, a gap as narrow as this crystal's is often half the real one, or less."]}, "run_times": {"relaxation_and_ground_state": ["The learned potential PET-OMat, first guess at the structure, which DFT may not use (26 atoms): 24 s on 4 vCPUs (Intel Xeon).", "r²SCAN single point, 5 runs (26 atoms): from 12 s (24 k-points, light settings) to 33 s (24 k-points, spin-polarised, light settings) on 4 vCPUs (AMD EPYC), summing to 2.1 min.", "r²SCAN single point, 3 runs (26 atoms): from 11 s (84 k-points) to 13 s (96 k-points) on 16 vCPUs (AMD EPYC), summing to 36 s.", "r²SCAN relaxation, 2 runs (26 atoms, 6 steps): 16 s (40 k-points) and 37 s (20 k-points) on 16 vCPUs.", "r²SCAN single point with band energies, 3 runs (26 atoms, 60 k-points): from 12 s (bands at 14 k-points) to 24 s (bands at 87 k-points) on 16 vCPUs (AMD EPYC), summing to 50 s.", "Together these used 47 vCPU-minutes."]}}